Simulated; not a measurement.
{"formula": "Zr2Nb2Rh", "space_group": "I4/mmm", "property": "electric field gradients and quadrupole couplings", "method": {"name": "r²SCAN", "program": "dft", "known_error": "In our tests on 74 crystals, 83 quadrupole couplings of various elements lay typically 10% from the measured ones, and within 25% four times in five, though small ones can be far off."}, "notes": ["The gradients are for atoms at rest. Vzz is the tensor's principal value of largest size. A coupling is the size of eQVzz/h, for the isotope's tabulated quadrupole moment Q (Stone, IAEA, INDC(NDS)-0833, 2021)."], "caution": "Some of these results are doubtful; see the notes after them.", "values": {"sites": {"Zr": {"Vzz_1e21_V_per_m2": -1.21, "asymmetry": 0.0, "isotope": "91Zr", "quadrupole_coupling_size_MHz": 5.13, "highest_NQR_line_MHz": 1.54}, "Nb": {"Vzz_1e21_V_per_m2": 6.92, "asymmetry": 0.0, "Vzz_axis": "along c", "isotope": "93Nb", "quadrupole_coupling_size_MHz": 53.5, "highest_NQR_line_MHz": 8.92}, "Rh": {"Vzz_1e21_V_per_m2": -5.56, "asymmetry": 0.0}}}, "structure": {"cell": {"a": 3.336, "c": 16.777}, "sites": [["Zr", "4e", 0, 0, 0.4032], ["Nb", "4e", 0, 0, 0.2054], ["Rh", "2a", 0, 0, 0]], "relaxed_in": "r²SCAN", "starting_structure": "a calculated one from the Alexandria database"}, "ground_state": {"method": "r²SCAN", "program": "dft", "energy_above_hull_meV_per_atom": 0, "magnetic_order": "none"}, "notes_on_the_results": {"notes": ["By Löwdin's projections, Nb's d orbitals hold 4.43 electrons, and dxy + dx²−y² − (dxz + dyz)/2 − dz² is +0.03, with z along the axis of Vzz. These counts move charge from anions to cations, so they compare only between sites with like neighbours, and to about 0.03 electron. A positive imbalance makes Vzz more positive, but uneven p orbitals, which aren't counted, often outweigh it.", "At Zr and Rh, a coarser mesh of k-points may change the gradient by up to a quarter, or by 0.04 × 10²¹ V/m² where it is small."]}, "run_times": {"this_property": ["r²SCAN single point with electric field gradients, 2 runs (5 atoms): 26 s (2,048 k-points) and 36 s (4,608 k-points) on 4 vCPUs (AMD EPYC).", "r²SCAN single point (5 atoms, 1,125 k-points): 13 s on 4 vCPUs (AMD EPYC).", "Together these used 5.0 vCPU-minutes."]}}